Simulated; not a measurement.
{"formula": "CaTaO2N", "space_group": "I4/mcm", "property": "refractive index and optical absorption", "method": {"name": "r²SCAN by independent particles, moved to HSE06's gap, without excitons, local fields, phonons or spin–orbit coupling", "program": "dft", "known_error": "In our tests on 54 crystals with direct gaps over 1.2 eV, it missed the refractive index measured below the gap by 3% on average, while Abbe numbers were about a quarter too high, and absorption near the edge was often only half the measured."}, "notes": ["The onsets share the error of HSE06's gap. In our tests on 25 oxides of early transition metals to which it gave 2 to 4 eV, HSE06 missed the measured gap, mostly an edge of absorption, by 0.4 eV on average, and was usually too wide.", "Coordinates of k are in the reciprocal axes of the conventional cell.", "The remaining notes are on the crystal's structure and ground state.", "The gap in r²SCAN is typically 20 to 30% too narrow, by our tests."], "caution": "Some of these results are doubtful; see the notes after them.", "structure": {"cell": {"a": 5.458, "c": 8.15}, "sites": [["Ca", "4b", 0, 0.5, 0.25], ["Ta", "4c", 0, 0, 0], ["O", "8h", 0.1775, 0.6775, 0], ["N", "4a", 0, 0, 0.25]], "relaxed_in": "r²SCAN", "starting_structure": "a calculated one from the Open Quantum Materials Database"}, "values": {"refractive_index_at_long_wavelengths": 2.49, "electronic_permittivity": 6.21, "refractive_index_at_589_nm": 2.7, "refractive_index_at_589_nm_by_polarisation": {"across c": 2.41, "along c": 3.21}, "birefringence_at_long_wavelengths": 0.597, "birefringence_at_589_nm": 0.808, "abbe_number": null, "onset_of_direct_absorption_at_1_per_μm_eV": 2.47, "onset_above_band_gap_eV": 0.13, "onset_of_direct_absorption_at_10_per_μm_eV": 3.01, "direct_absorption_at_589_nm_per_μm": 0, "efficiency_of_an_ideal_solar_cell_0.5_μm_thick_by_direct_absorption_percent": 11.8}, "ground_state": {"method": "r²SCAN", "program": "dft", "energy_above_hull_meV_per_atom": 42, "magnetic_order": "none"}, "notes_on_the_results": {"notes": ["Every transition is moved up by 0.80 eV, which makes the least direct gap 2.47 eV, as in HSE06. The band gap in HSE06 is 2.34 eV, and without phonons nothing is absorbed between the two.", "The transition across r²SCAN's least direct gap, at a point near k = (0.17, 0.17, 0), is weak: its Kane energy 2|p|²/m is 0.28 eV, as a mean over polarisations (0.41 across c and 0.00 along c). The first transition at that point whose mean Kane energy is 1 eV or more lies 0.56 eV higher.", "Some polarisation reaches 1 per μm at 2.47 eV, and at 2.92 eV all of them do, a spread of 0.45 eV. By axis, it is first reached at 2.47 eV across c and 2.92 eV along c.", "Up to 9 eV, the mean ε₂, smoothed by 0.1 eV, has peaks of 5.2 at 3.3 eV, 6.7 at 5.3 eV, 5.5 at 7.3 eV and 6.2 at 8.7 eV.", "The mean index rises by 0.2693 from 656 to 486 nm, for an Abbe number of 6.3, which doesn't count, since the crystal absorbs at or near those wavelengths.", "Sunlight (AM1.5G) offers 8.3 mA/cm² above the band gap of 2.34 eV, of which a film 500 nm thick on a mirror, with no reflection at its front, absorbs 6.3 by direct transitions. With only the radiative loss of a perfect absorber with that gap, a film's efficiency would be 11.8%.", "Spin–orbit coupling, which is left out, narrows the least direct gap by 0.11 eV, and may move the onsets by as much.", "The remaining notes are on the crystal's structure and ground state.", "Another structure of this formula, one from the Materials Project in space group Pmc2_1, lies 41 meV per atom below the crystal."]}, "run_times": {"this_property": ["HSE06 single point with band energies (10 atoms, 75 k-points, bands at 5 k-points): 8 s on 16 vCPUs (AMD EPYC).", "r²SCAN single point with independent-particle optics (10 atoms, 5×5×5 k-mesh, 88 bands, k·p interpolation between the k-points): 56 s on 4 vCPUs (Intel Xeon).", "r²SCAN single point with independent-particle optics (10 atoms, 5×5×5 k-mesh, 1 k-point for the optics, 35 empty bands): 13 s on 4 vCPUs (Intel Xeon).", "Together these used 6.7 vCPU-minutes."]}}